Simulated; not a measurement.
{"formula": "Cd2B2O5", "space_group": "P-1", "property": "electronic permittivity and Born charges", "method": {"name": "HSE06 perturbation theory, with the ions held, on the structure from r²SCAN", "program": "dft", "known_error": "In our tests of HSE06 on 19 crystals without moments, the electronic permittivity was typically 2% from the measured one, and at worst 35% too low."}, "notes": ["The indices and the reflectance, at normal incidence, hold well below the gap and above the vibrations, and the polarisability is by Clausius and Mossotti's relation. A single permittivity is a mean over directions, and the single index and the reflectance follow from the mean electronic permittivity. The principal indices are listed lowest first, and the birefringence is their spread.", "Tensors have x along a and y in the plane of a and b, and a Born tensor is that of the atom at its site's listed position, with a row for each direction of the field. An element's sites are numbered in the structure's order.", "The structure's stability wasn't tested in HSE06.", "The remaining notes are on the crystal's structure and ground state.", "The gap in r²SCAN is typically 20 to 30% too narrow, by our tests."], "structure": {"cell": {"a": 3.45, "b": 6.372, "c": 9.965, "alpha": 105.72, "beta": 90.78, "gamma": 91.82}, "sites": [["Cd", "2i", 0.2257, 0.3473, 0.0924], ["Cd", "2i", 0.2495, 0.7764, 0.6255], ["B", "2i", 0.3227, 0.8745, 0.1813], ["B", "2i", 0.3284, 0.3274, 0.656], ["O", "2i", 0.2007, 0.0802, 0.1981], ["O", "2i", 0.2569, 0.2922, 0.5177], ["O", "2i", 0.2713, 0.705, 0.0645], ["O", "2i", 0.2737, 0.524, 0.7495], ["O", "2i", 0.4767, 0.1527, 0.6999]], "relaxed_in": "r²SCAN", "starting_structure": "a measured one from the Crystallography Open Database"}, "values": {"electronic_permittivity": 3.09, "refractive_index": 1.76, "principal_refractive_indices": [1.696, 1.778, 1.796], "birefringence": 0.1, "reflectance_below_the_gap": 0.075, "electronic_polarisability_Å3_per_formula_unit": 10.3, "electronic_permittivity_tensor": [[2.95, -0.11, 0.08], [-0.11, 3.11, 0.03], [0.08, 0.03, 3.2]], "born_charges_e": [{"site": "Cd1", "mean": 2.44, "tensor": [[2.49, 0.01, 0.03], [0.03, 2.36, -0.16], [0.02, -0.18, 2.48]]}, {"site": "Cd2", "mean": 2.42, "tensor": [[2.52, 0.01, 0], [0.05, 2.32, 0.1], [0, 0.1, 2.43]]}, {"site": "B1", "mean": 2.24, "tensor": [[1.27, -0.64, 0.64], [-0.74, 2.84, 0.49], [0.54, 0.73, 2.6]]}, {"site": "B2", "mean": 2.24, "tensor": [[0.9, -0.69, 0.21], [-0.73, 2.69, 0.14], [0.3, -0.06, 3.12]]}, {"site": "O1", "mean": -1.89, "tensor": [[-1.52, 0.42, 0.03], [0.44, -2.67, -0.18], [0.03, -0.2, -1.48]]}, {"site": "O2", "mean": -1.85, "tensor": [[-1.54, 0.07, -0.22], [0.11, -1.2, 0.04], [-0.19, 0.07, -2.83]]}, {"site": "O3", "mean": -1.9, "tensor": [[-1.48, -0.02, -0.14], [0.01, -1.82, -0.58], [-0.12, -0.55, -2.39]]}, {"site": "O4", "mean": -1.87, "tensor": [[-1.41, 0.23, 0.09], [0.22, -2.13, -0.42], [0.08, -0.47, -2.08]]}, {"site": "O5", "mean": -1.83, "tensor": [[-1.24, 0.61, -0.65], [0.62, -2.4, 0.56], [-0.67, 0.56, -1.86]]}]}, "ground_state": {"method": "r²SCAN", "program": "dft", "energy_above_hull_meV_per_atom": 0, "magnetic_order": "none"}, "run_times": {"this_property": ["HSE06 single point (18 atoms, 12 k-points): 11 s on 16 vCPUs (AMD EPYC).", "HSE06 DFPT permittivity and Born charges with their ground state (18 atoms, 12 k-points, further k-points of its own for the field's response): 57 s on 16 vCPUs (AMD EPYC).", "Together these used 18 vCPU-minutes."]}}